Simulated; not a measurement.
{"formula": "TlLaP2S6", "space_group": "P2_1/c", "property": "spin–orbit splittings at the band edges", "method": {"name": "r²SCAN with spin–orbit coupling", "program": "dft", "known_error": "In our tests on 11 semiconductors with no atom heavier than tellurium, r²SCAN's split-off energies were typically 5% under the measured ones (in Carrier and Wei, arXiv:cond-mat/0403409), while its gaps are usually too narrow, and its spin splittings have had only one test against measurement (Sakano et al., arXiv:1205.3005)."}, "notes": ["The bands, and so the gap, were made self-consistent with spin–orbit coupling, with no atom moved.", "The crystal has an inversion, which with time reversal keeps every level twofold, so no band's spins are split.", "Coordinates of k are in the reciprocal axes of the conventional cell.", "The remaining notes are on the crystal's structure and ground state.", "The gap in r²SCAN+rVV10 is typically 20 to 30% too narrow, by our tests."], "structure": {"cell": {"a": 11.961, "b": 7.489, "c": 11.422, "beta": 109.94}, "sites": [["Tl", "4e", 0.1295, 0.0934, 0.3757], ["La", "4e", 0.3501, 0.6069, 0.5966], ["P", "4e", 0.2074, 0.6209, 0.2672], ["P", "4e", 0.3247, 0.1022, 0.7533], ["S", "4e", 0.1124, 0.5263, 0.3677], ["S", "4e", 0.1258, 0.7065, 0.0916], ["S", "4e", 0.2174, 0.2121, 0.1426], ["S", "4e", 0.3266, 0.692, 0.8621], ["S", "4e", 0.4077, 0.1887, 0.9306], ["S", "4e", 0.4426, 0.5132, 0.1823]], "relaxed_in": "r²SCAN+rVV10", "starting_structure": "a calculated one from the Materials Project"}, "values": {"r²SCAN_gap_without_the_coupling_eV": 2.83, "r²SCAN_gap_with_the_coupling_eV": 2.81, "valence_top_at": "near k = (0.5, 0.21, 0)", "conduction_bottom_at": "Γ", "valence_spin_splitting_meV": 0, "valence_spin_splitting_coefficient_α_eV_Å": 0, "conduction_spin_splitting_meV": 0, "conduction_spin_splitting_coefficient_α_eV_Å": 0}, "ground_state": {"method": "r²SCAN+rVV10", "program": "dft", "energy_above_hull_meV_per_atom": 0, "magnetic_order": "none"}, "notes_on_the_results": {"notes": ["Without the coupling, neither edge is a threefold level that lies clear of the other bands, so no split-off energy is given."]}, "run_times": {"this_property": ["r²SCAN single point (40 atoms, 12 k-points): 22 s on 4 vCPUs (AMD EPYC).", "r²SCAN single point (40 atoms, 48 k-points): 15 s on 16 vCPUs (AMD EPYC).", "r²SCAN single point with band energies, 3 runs (40 atoms, 12 k-points): from 26 s (bands at 30 k-points) to 38 s (bands at 57 k-points) on 16 vCPUs (AMD EPYC), summing to 94 s.", "r²SCAN+SOC single point with band energies (40 atoms, 12 k-points, with a search for the band edges over many further k-points): 95 s on 16 vCPUs (Intel Xeon).", "Together these used 56 vCPU-minutes."]}}